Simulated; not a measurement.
{"formula": "ScHfFeRu", "space_group": "F-43m", "property": "plasma frequency and Fermi velocity", "method": {"name": "r²SCAN", "program": "The DFT code and BoltzTraP2 26.3.1", "known_error": "In our tests on 28 metals, its plasma frequencies missed the measured ones by 13% in the median and were mostly too high, most of all in the magnets Fe and FeSn, at 1.7 and 2.6 times the measured."}, "notes": ["BoltzTraP2 interpolated the bands from 1248 irreducible k-points. The sums over the Fermi surface are at 300 K, without spin–orbit coupling. The plasma frequency is Drude's, unscreened. All electrons are taken to have one mean free path λ, which isn't calculated. Correlations that make electrons heavier are left out.", "These are the figures of the magnetic order that is given, and can change much with that order.", "The remaining notes are on the crystal's structure and ground state.", "r²SCAN puts the magnetic metals Cr, Fe and Co too low in energy beside many of their compounds, so one that has been made can seem unstable, most of all where that element is among its competing phases.", "r²SCAN can give a metal moments that are too large, or that the real one lacks, and can choose the wrong order."], "caution": "The crystal's structure or ground state is in some doubt; see the notes after the results.", "values": {"plasma_frequency_eV": 4.07, "rms_fermi_velocity_1e5_m_per_s": 4.04, "resistivity_times_mean_free_path_1e-16_ohm_m2": 13.0}, "structure": {"cell": {"a": 6.348}, "sites": [["Sc", "4a", 0, 0, 0], ["Hf", "4b", 0.5, 0.5, 0.5], ["Fe", "4c", 0.25, 0.25, 0.25], ["Ru", "4d", 0.75, 0.75, 0.75]], "relaxed_in": "r²SCAN", "starting_structure": "a calculated one from the Alexandria database"}, "ground_state": {"method": "r²SCAN", "program": "dft", "energy_above_hull_meV_per_atom": 154, "magnetic_order": "antiferromagnetic"}, "notes_on_the_results": {"notes": ["On their own k-mesh, these sums have 0.62 states per eV and atom at the Fermi level.", "The remaining notes are on the crystal's structure and ground state.", "In its magnetic order, a distortion strains the crystal by up to 0.3%, which is averaged out in the structure that is given."]}, "run_times": {"this_property": ["r²SCAN single point with band energies, 8 runs (8 atoms, 864 k-points, spin-polarised): from 11 s (bands at 88 k-points) to 93 s (bands at 512 k-points) on 16 vCPUs, summing to 5.3 min.", "BoltzTraP2, band interpolation and Boltzmann transport, 4 runs (8 atoms, 12 bands): from 8 s (169 irreducible k-points) to 14 s (1,248 irreducible k-points) on 4 vCPUs (AMD EPYC), summing to 39 s.", "Together these used 87 vCPU-minutes."]}}